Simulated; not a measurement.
{"formula": "MgRuTeO6", "space_group": "P4_2nm", "property": "band gap and magnetic moments under pressure", "method": {"name": "r²SCAN, from cells of slightly less and more volume with the shape and atoms relaxed, at 0 K", "program": "dft", "known_error": "In our tests of r²SCAN on nine mostly stiff crystals without moments, the gap's dE/d ln V was on average 1.0 eV from the measured one and its dE/dP 7 meV per GPa, though a soft crystal's error per GPa can be many times that, and those tests say nothing of a magnet's slopes."}, "notes": ["The slopes leave out spin–orbit coupling, which can change them.", "The remaining notes are on the crystal's structure and ground state.", "The magnetic orders were compared without spin–orbit coupling, which is strong on Ru, and can change which is lowest.", "r²SCAN can choose the wrong magnetic order, or give one to a crystal that really has none."], "caution": "Some of these results are doubtful; see the notes after them.", "structure": {"cell": {"a": 4.596, "c": 9.228}, "sites": [["Mg", "2a", 0, 0, 0], ["Ru", "2a", 0, 0, 0.3329], ["Te", "2a", 0, 0, 0.6661], ["O", "4c", 0.189, 0.189, 0.4996], ["O", "4c", 0.1971, 0.1971, 0.8248], ["O", "4c", 0.202, 0.202, 0.1661]], "relaxed_in": "r²SCAN", "starting_structure": "a calculated one from the Alexandria database"}, "values": {"gap_slope_with_pressure_meV_per_GPa": 0.0, "gap_slope_with_log_volume_eV": 0.0, "least_direct_gap_slope_with_log_volume_eV": -0.14, "log_moment_slope_with_log_volume": 0.22, "hydrostatic_bulk_modulus_GPa": 195}, "ground_state": {"method": "r²SCAN", "program": "dft", "energy_above_hull_meV_per_atom": 0, "band_gap_eV": 0.97, "band_gap_with_spin_orbit_eV": 0.96, "magnetic_order": "antiferromagnetic"}, "notes_on_the_results": {"notes": ["With 2% less and more volume (steps of 0.02 in ln V), and the shape and atoms relaxed, in the same magnetic order, the pressure changes by +4.08 and −3.71 GPa, which is a bulk modulus of 195 GPa. Each 1% of volume changes a by 0.39% and c by 0.23%.", "The r²SCAN gap changes by 0 meV when squeezed and by 0 meV when stretched, so dE/d ln V is 0.00 eV and dE/dP is 0.0 meV per GPa.", "The least direct gap changes by +3 meV when squeezed and by −2 meV when stretched, so its dE/d ln V is −0.14 eV and its dE/dP is 0.7 meV per GPa.", "The integral of the spin density's size, which is 0.23 μB per atom, changes by −0.43% when squeezed and by +0.46% when stretched, so d ln m/d ln V is 0.22.", "A slope of under 1 eV in the volume is within the method's error, so even its sign is unsure.", "The remaining notes are on the crystal's structure and ground state.", "Without a U, the gap in r²SCAN of a compound with moments on an open d shell can be several times too narrow."]}, "run_times": {"this_property": ["r²SCAN relaxation in a fixed cell, 5 runs (36 atoms, 100 k-points, spin-polarised): from 44 s (3 steps) to 60 s (5 steps) on 16 vCPUs (AMD EPYC), summing to 4.3 min.", "r²SCAN single point with band energies, 3 runs (36 atoms, 100 k-points, bands at 34 k-points, spin-polarised): 43 to 55 s each on 16 vCPUs (AMD EPYC), summing to 2.4 min.", "Together these used 1.8 vCPU-hours."]}}